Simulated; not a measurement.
{"series": "Ti–C pairs in conductors", "what_changes": "the host", "about": "These values are gathered from the members' own records, and the series may have further members that aren't given here. A pair of members is compared in the methods that have both. The methods disagree on it if two put it in opposite orders, each by more than any stated margin, and it's otherwise too close to tell if one is within that margin. Signs are counted likewise. A percentage is null where the mean size is within the margin. Agreement between methods doesn't show that they're right.", "quantities": [{"quantity": "the greatest binding energy among the forms calculated, positive where the two attract, in eV", "methods_and_checks": [{"for": ["Cu, with Ti (in place of Cu) and C (between the sites)", "CuAl₂, with Ti (in place of Al) and C (between the sites)", "Ir, with Ti (in place of Ir) and C (between the sites)", "Mo, with Ti (in place of Mo) and C (between the sites)", "NiAl, with Ti (in place of Al) and C (off-centre in a vacancy of Ni)", "Rh, with Ti (in place of Rh) and C (between the sites)", "Ru, with Ti (in place of Ru) and C (between the sites)", "RuAl, with Ti (in place of Al) and C (between the sites)"], "about": "Plane-wave PAW DFT in VASP 6.6.1, at 0 K and with no zero-point energy, in one periodic supercell of the ideal crystal. The learned potential PET-MAD proposed starts, and r²SCAN relaxed them. PBEsol and RPBE are single points on those structures, scaled to each one's own volume, and might themselves prefer others. All three share r²SCAN's corrections for a denser k-mesh and for elastic images. Against five measured pairs of substitutional metals in Cu and Ag, r²SCAN's mean error is 0.03 eV (29%), and it missed our mark on their differences, so close members may be out of order. It binds six measured pairs with interstitial guests in Nb and Ta 8 to 80% too weakly, which met our mark for two interstitials, and missed it for an interstitial with a substitutional guest. Compounds haven't been checked. In three tests in Al and Cu, a larger cell moved r²SCAN's values by 0.001 to 0.08 eV (2 to 60%)."}, {"for": ["fcc-Co, with Ti (in place of Co) and C (between the sites)"], "about": "Plane-wave PAW DFT in VASP 6.6.1, at 0 K and with no zero-point energy, in one periodic supercell of the ideal crystal. The learned potential PET-MAD proposed starts, and r²SCAN relaxed them. PBEsol and RPBE are single points on those structures, scaled to each one's own volume, and might themselves prefer others. All three share r²SCAN's corrections for a denser k-mesh and for elastic images. Against five measured pairs of substitutional metals in Cu and Ag, r²SCAN's mean error is 0.03 eV (29%), and it missed our mark on their differences, so close members may be out of order. It binds six measured pairs with interstitial guests in Nb and Ta 8 to 80% too weakly, which met our mark for two interstitials, and missed it for an interstitial with a substitutional guest. Compounds haven't been checked. In three tests in Al and Cu, a larger cell moved r²SCAN's values by 0.001 to 0.08 eV (2 to 60%). r²SCAN overstates cobalt's moment, which may shift these energies. In this host it often binds close pairs with C or N far more strongly than the other two methods, by enough to change the sign."}], "members": [{"member": "Cu, with Ti (in place of Cu) and C (between the sites)", "note": "r²SCAN's are 1.93 Å apart.", "r²SCAN": 0.839, "PBEsol": 0.773, "RPBE": 0.866}, {"member": "CuAl₂, with Ti (in place of Al) and C (between the sites)", "note": "r²SCAN's are 4.62 Å apart. Its own record lists doubts.", "r²SCAN": 0.133, "PBEsol": 0.258, "RPBE": 0.133}, {"member": "Ir, with Ti (in place of Ir) and C (between the sites)", "note": "r²SCAN's are 2.14 Å apart. Its own record lists doubts.", "r²SCAN": 0.311, "PBEsol": 0.31, "RPBE": 0.275}, {"member": "Mo, with Ti (in place of Mo) and C (between the sites)", "note": "r²SCAN's are 1.93 Å apart. Its own record lists doubts.", "r²SCAN": 0.308, "PBEsol": 0.272, "RPBE": 0.222}, {"member": "NiAl, with Ti (in place of Al) and C (off-centre in a vacancy of Ni)", "note": "r²SCAN's are 1.96 Å apart. Its own record lists doubts.", "r²SCAN": 0.895, "PBEsol": 0.852, "RPBE": 0.832}, {"member": "Rh, with Ti (in place of Rh) and C (between the sites)", "note": "r²SCAN's are 3.36 Å apart.", "r²SCAN": 0.086, "PBEsol": 0.103, "RPBE": 0.092}, {"member": "Ru, with Ti (in place of Ru) and C (between the sites)", "note": "r²SCAN's are 2.07 Å apart. Its own record lists doubts.", "r²SCAN": 0.497, "PBEsol": 0.488, "RPBE": 0.437}, {"member": "RuAl, with Ti (in place of Al) and C (between the sites)", "note": "r²SCAN's are 3.39 Å apart.", "r²SCAN": -0.007, "PBEsol": 0.083, "RPBE": 0.045}, {"member": "fcc-Co, with Ti (in place of Co) and C (between the sites)", "note": "r²SCAN's are 2.05 Å apart. Its own record lists doubts.", "r²SCAN": 0.304, "PBEsol": 0.121, "RPBE": 0.127}], "agreement": {"margin": 0.02, "all methods": {"on_each_member's_sign": {"agree": 8, "disagree": 0, "too_close_to_tell": 1}, "on_each_pair's_order": {"agree": 28, "disagree": 2, "too_close_to_tell": 6}}, "PBEsol against r²SCAN": {"on_each_member's_sign": {"agree": 8, "disagree": 0, "too_close_to_tell": 1}, "on_each_pair's_order": {"agree": 29, "disagree": 1, "too_close_to_tell": 6}, "mean_difference": -0.0118, "mean_absolute_difference_as_percent_of_the_mean_size": 16.9, "mean_absolute_difference_in_changes_between_members_as_percent_of_their_mean_size": 28.1}, "RPBE against r²SCAN": {"on_each_member's_sign": {"agree": 8, "disagree": 0, "too_close_to_tell": 1}, "on_each_pair's_order": {"agree": 31, "disagree": 1, "too_close_to_tell": 4}, "mean_difference": -0.0374, "mean_absolute_difference_as_percent_of_the_mean_size": 15.0, "mean_absolute_difference_in_changes_between_members_as_percent_of_their_mean_size": 22.0}}}, {"quantity": "the binding energy of the closest form calculated (r²SCAN's lowest of any within 0.15 Å of the least distance), positive where the two attract, in eV", "methods_and_checks": [{"for": ["Cu, with Ti (in place of Cu) and C (between the sites)", "CuAl₂, with Ti (in place of Al) and C (between the sites)", "Ir, with Ti (in place of Ir) and C (between the sites)", "Mo, with Ti (in place of Mo) and C (between the sites)", "NiAl, with Ti (in place of Al) and C (off-centre in a vacancy of Ni)", "Rh, with Ti (in place of Rh) and C (between the sites)", "Ru, with Ti (in place of Ru) and C (between the sites)", "RuAl, with Ti (in place of Al) and C (between the sites)"], "about": "Plane-wave PAW DFT in VASP 6.6.1, at 0 K and with no zero-point energy, in one periodic supercell of the ideal crystal. The learned potential PET-MAD proposed starts, and r²SCAN relaxed them. PBEsol and RPBE are single points on those structures, scaled to each one's own volume, and might themselves prefer others. All three share r²SCAN's corrections for a denser k-mesh and for elastic images. Against five measured pairs of substitutional metals in Cu and Ag, r²SCAN's mean error is 0.03 eV (29%), and it missed our mark on their differences, so close members may be out of order. It binds six measured pairs with interstitial guests in Nb and Ta 8 to 80% too weakly, which met our mark for two interstitials, and missed it for an interstitial with a substitutional guest. Compounds haven't been checked. In three tests in Al and Cu, a larger cell moved r²SCAN's values by 0.001 to 0.08 eV (2 to 60%)."}, {"for": ["fcc-Co, with Ti (in place of Co) and C (between the sites)"], "about": "Plane-wave PAW DFT in VASP 6.6.1, at 0 K and with no zero-point energy, in one periodic supercell of the ideal crystal. The learned potential PET-MAD proposed starts, and r²SCAN relaxed them. PBEsol and RPBE are single points on those structures, scaled to each one's own volume, and might themselves prefer others. All three share r²SCAN's corrections for a denser k-mesh and for elastic images. Against five measured pairs of substitutional metals in Cu and Ag, r²SCAN's mean error is 0.03 eV (29%), and it missed our mark on their differences, so close members may be out of order. It binds six measured pairs with interstitial guests in Nb and Ta 8 to 80% too weakly, which met our mark for two interstitials, and missed it for an interstitial with a substitutional guest. Compounds haven't been checked. In three tests in Al and Cu, a larger cell moved r²SCAN's values by 0.001 to 0.08 eV (2 to 60%). r²SCAN overstates cobalt's moment, which may shift these energies. In this host it often binds close pairs with C or N far more strongly than the other two methods, by enough to change the sign."}], "members": [{"member": "Cu, with Ti (in place of Cu) and C (between the sites)", "note": "r²SCAN's are 1.93 Å apart.", "r²SCAN": 0.839, "PBEsol": 0.773, "RPBE": 0.866}, {"member": "CuAl₂, with Ti (in place of Al) and C (between the sites)", "note": "r²SCAN's are 2.01 Å apart. Its own record lists doubts.", "r²SCAN": 0.126, "PBEsol": 0.258, "RPBE": 0.115}, {"member": "Ir, with Ti (in place of Ir) and C (between the sites)", "note": "r²SCAN's are 2.14 Å apart. Its own record lists doubts.", "r²SCAN": 0.311, "PBEsol": 0.31, "RPBE": 0.275}, {"member": "Mo, with Ti (in place of Mo) and C (between the sites)", "note": "r²SCAN's are 1.93 Å apart. Its own record lists doubts.", "r²SCAN": 0.308, "PBEsol": 0.272, "RPBE": 0.222}, {"member": "NiAl, with Ti (in place of Al) and C (off-centre in a vacancy of Ni)", "note": "r²SCAN's are 1.96 Å apart. Its own record lists doubts.", "r²SCAN": 0.895, "PBEsol": 0.852, "RPBE": 0.832}, {"member": "Rh, with Ti (in place of Rh) and C (between the sites)", "note": "r²SCAN's are 2.19 Å apart.", "r²SCAN": -0.046, "PBEsol": -0.038, "RPBE": -0.044}, {"member": "Ru, with Ti (in place of Ru) and C (between the sites)", "note": "r²SCAN's are 2.07 Å apart. Its own record lists doubts.", "r²SCAN": 0.497, "PBEsol": 0.488, "RPBE": 0.437}, {"member": "RuAl, with Ti (in place of Al) and C (between the sites)", "note": "r²SCAN's are 1.98 Å apart.", "r²SCAN": -0.033, "PBEsol": 0.083, "RPBE": 0.045}, {"member": "fcc-Co, with Ti (in place of Co) and C (between the sites)", "note": "r²SCAN's are 2.05 Å apart. Its own record lists doubts.", "r²SCAN": 0.304, "PBEsol": -0.187, "RPBE": -0.058}], "agreement": {"margin": 0.02, "all methods": {"on_each_member's_sign": {"agree": 7, "disagree": 2}, "on_each_pair's_order": {"agree": 27, "disagree": 4, "too_close_to_tell": 5}}, "PBEsol against r²SCAN": {"on_each_member's_sign": {"agree": 7, "disagree": 2}, "on_each_pair's_order": {"agree": 28, "disagree": 3, "too_close_to_tell": 5}, "mean_difference": -0.0433, "mean_absolute_difference_as_percent_of_the_mean_size": 26.9, "mean_absolute_difference_in_changes_between_members_as_percent_of_their_mean_size": 44.5}, "RPBE against r²SCAN": {"on_each_member's_sign": {"agree": 7, "disagree": 2}, "on_each_pair's_order": {"agree": 28, "disagree": 3, "too_close_to_tell": 5}, "mean_difference": -0.0568, "mean_absolute_difference_as_percent_of_the_mean_size": 21.6, "mean_absolute_difference_in_changes_between_members_as_percent_of_their_mean_size": 32.0}}}]}